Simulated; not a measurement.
{"series": "The Al adatom on HfAl (CrB type)", "what_changes": "the face", "about": "These values are gathered from the members' own records, and the series may have further members that aren't given here. A pair of members is compared in the methods that have both. The methods disagree on it if two put it in opposite orders, each by more than any stated margin, and it's otherwise too close to tell if one is within that margin. Signs are counted likewise. A percentage is null where the mean size is within the margin. Agreement between methods doesn't show that they're right.", "quantities": [{"quantity": "its migration barrier in the easiest direction, in eV", "methods_and_checks": ["Plane-wave DFT, on the structures of each member's meta-GGA, which began from a learned potential's search. PBEsol and RPBE are single points. A migration barrier is the highest saddle of the lowest route found on which the defect advances without end, over the lowest form that has the same atoms, which needn't lie on that route. The faces are bare and relaxed, and are ideal cuts unless a note says otherwise. A plane's energy here is the mean of an ideal cut's two sides, so a single face of another plane can be lower. This method missed its lab check. The main method differed from 11 measured barriers of a metal's own adatom, on faces of Al, Cu, Ir, Rh and W, by 22% on average (9 too high), and gave no value for 1 more. Our limit for passing is 20%. Vacancies, formation energies and compounds' faces are unchecked."], "members": [{"member": "(001)", "note": "Its cell has 70 sites. The search found other magnetic states, lower by up to 0.12 eV in r²SCAN. Their energies are used, but their structures weren't relaxed again. r²SCAN tends to overstate metals' magnetism. In r²SCAN the Al adatom on (001) forms for under 0.15 eV, so in equilibrium this face wouldn't stay as it was cut. In r²SCAN the Hf adatom on (001) forms for under 0.15 eV, so in equilibrium this face wouldn't stay as it was cut.", "r²SCAN": 0.54, "PBEsol": 0.45, "RPBE": 0.45}, {"member": "(111)"}]}]}